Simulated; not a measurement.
{"formula": "Ti5WRh4", "space_group": "P4/mmm", "property": "orbital make-up of the electronic states", "method": {"name": "r²SCAN, with Löwdin's projections of the states", "program": "our DFT code", "known_error": "In our tests on 61 crystals, our DFT code and VASP agreed within 0.05 eV on a centre and 1 point on a share nine times in ten, but another choice of orbitals often changes a share by 10 to 60% of itself, and typically moves a centre by 0.1 eV, or by 0.3 for an early metal's d and 0.7 for a metal's p."}, "notes": ["Our DFT code projects the states on free atoms' orbitals, made orthogonal by Löwdin's method, and our own script averages over energy, so counts and shares are approximate.", "A shell's centre is the mean energy of the middle 80% of its filled states, over all its element's atoms, and its marks are the means around their 10% and 90% points. Its count includes its share of the bonds, so a formally empty shell has one too.", "Energies are from the Fermi level, and states are counted down to −12 eV, or −17 for Ti 3d and W 5d. A shell may have gaps between its marks, so its centre is a mean and needn't be a level. Weight in a distant band can pull a mark far out, and the centre too.", "Densities of states are of both spins, and are converged to about 5%, except beside narrow peaks and in dips. Those at the Fermi level are averaged over about 0.1 eV, so beside a steep edge they take in its tail.", "The rest of the states lies in shells that aren't named, such as most elements' outer s, or in no orbital, as between the atoms. Most metals' empty p shells aren't projected on, so their neighbours' counts and shares take in part of that weight.", "These states are calculated without spin–orbit coupling, which would split W 5d."], "values": {"filled_shells": {"Ti 3d": {"electrons_per_atom": 2.8, "centre_eV": -2.56, "lower_mark_eV": -4.8, "upper_mark_eV": -0.4}, "W 5d": {"electrons_per_atom": 5.2, "centre_eV": -2.03, "lower_mark_eV": -3.9, "upper_mark_eV": -0.6}, "Rh 4d": {"electrons_per_atom": 8.3, "centre_eV": -3.56, "lower_mark_eV": -5.0, "upper_mark_eV": -1.9}}, "states_at_the_fermi_level_per_eV_per_atom": 0.81, "mean_states_per_eV_per_atom_in_ranges_from_the_fermi_level": {"−1.5 to 0 eV": 0.64, "−0.3 to 0 eV": 0.71, "0 to 0.3 eV": 1.1, "0 to 1.5 eV": 1.47}, "shares_at_the_fermi_level_percent": {"Ti 3d": 53, "Rh 4d": 29, "W 5d": 7, "the rest": 11}, "states_at_the_fermi_level_per_eV_per_atom_of_its_element": {"Ti 3d": 0.85, "W 5d": 0.59, "Rh 4d": 0.58}}, "structure": {"cell": {"a": 3.131, "c": 15.263}, "sites": [["Ti", "1a", 0, 0, 0], ["Ti", "2g", 0, 0, 0.1978], ["Ti", "2g", 0, 0, 0.4], ["W", "1d", 0.5, 0.5, 0.5], ["Rh", "2h", 0.5, 0.5, 0.0982], ["Rh", "2h", 0.5, 0.5, 0.2925]], "relaxed_in": "r²SCAN", "starting_structure": "a calculated one from the Alexandria database"}, "ground_state": {"method": "r²SCAN", "program": "our DFT code", "energy_above_hull_meV_per_atom": 31, "magnetic_order": "none"}, "notes_on_the_results": {"notes": ["Within 1.5 eV of the Fermi level the density of states, per eV and atom and averaged over about 0.1 eV, is highest (1.94) at +1.05 eV. Within 1.5 eV of the Fermi level it is lowest (0.54) at −0.45 eV."]}, "run_times": {"this_property": ["Our DFT code, r²SCAN single point with density of states (10 atoms, 363 k-points, 2,205-point k-mesh for the density of states): 16 s on 16 vCPUs (AMD EPYC)."]}}